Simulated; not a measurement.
{"formula": "Zn2MoO4(TeO3)", "space_group": "P2_1", "property": "an insulator's gap by self-consistent GW, with excitons in the screening", "method": {"name": "QSGW with the vertex, starting from the crystal as relaxed in r²SCAN", "program": "VASP 6.6.1; our DFT code", "as_run": ["QSGW with the vertex, by VASP on top of our DFT code's G₀W₀, on the structure that r²SCAN relaxed in our DFT code, without spin–orbit coupling or phonons. Starting from HSE06, the levels and orbitals are iterated in both G and the screening, first plainly and then with the attraction between electrons and holes in the screening."], "by_quantity": ["band gap, least direct gap: QSGW with the vertex"], "in_general": "Quasiparticle self-consistent GW, with a vertex that adds the attraction between electrons and holes to its screening, and so removes most of plain QSGW's excess. A like method missed measured gaps by 0.3 eV on average over 101 crystals (Großmann and colleagues, 2025). Spin–orbit coupling and phonons, which both narrow gaps, are left out. Our DFT code calculates the first step and VASP the further cycles. Our own scripts extrapolate the first step in plane waves and k-points, add the cycles' change, corrected for their coarse mesh, and interpolate onto denser bands.", "caveats": ["The vertex's step is from 4 k-points, with 78 filled bands and 32 empty ones. The numerical error is about ±0.32 eV, its largest part from the vertex's bands and cycles."]}, "notes": ["QSGW with the vertex, by VASP on top of our DFT code's G₀W₀, on the structure that r²SCAN relaxed in our DFT code, without spin–orbit coupling or phonons. Starting from HSE06, the levels and orbitals are iterated in both G and the screening, first plainly and then with the attraction between electrons and holes in the screening.", "The attraction between electrons and holes makes the electrons screen more strongly, and that is what narrows the gap."], "structure": {"cell": {"a": 5.163, "b": 8.43, "c": 7.267, "beta": 99.53}, "sites": [["Zn", "2a", 0.0233, 0, 0.2616], ["Zn", "2a", 0.4476, 0.176, 0.9859], ["Mo", "2a", 0.4227, 0.67, 0.4832], ["Te", "2a", 0.0141, 0.8886, 0.8574], ["O", "2a", 0.1882, 0.346, 0.954], ["O", "2a", 0.2057, 0.6972, 0.8689], ["O", "2a", 0.2212, 0.5204, 0.5522], ["O", "2a", 0.2454, 0.8484, 0.4473], ["O", "2a", 0.2522, 0.9891, 0.0487], ["O", "2a", 0.2872, 0.1935, 0.3453], ["O", "2a", 0.4966, 0.1096, 0.7337]], "relaxed_in": "r²SCAN", "starting_structure": "a measured one from the Crystallography Open Database"}, "values": {"band_gap_by_QSGW_with_the_vertex_in_eV": 6.4, "least_direct_gap_by_QSGW_with_the_vertex_in_eV": 6.4}, "notes_on_the_results": {"notes": ["Band gap by QSGW with the vertex: 6.40 eV, direct, at Γ. Other k-points, in another valley or along a flat band, lie so near an edge in energy that whether the gap is direct is too close to tell. Taken at face value, the valence band is 0.05 eV lower at a point near k = (0.36, 0, −0.36) than at Γ. Here k is in the reciprocal axes of the conventional cell.", "Between the two edge states HSE06 gives a gap of 4.80 eV, one step of GW from it gives 6.12, QSGW gives 6.75 and QSGW with the vertex gives 6.40.", "Spin–orbit coupling changes r²SCAN's gap by under 0.02 eV, which isn't included."], "on_the_method": {"uncertainty_of_the_calculation": {"band gap": "0.32 eV"}}}, "run_times": {"this_calculation": ["Our DFT code, G₀W₀@HSE06 quasiparticle energies with their ground state, 2 runs (22 atoms, 804 bands, 100 eV screening cutoff): 77 s (12 k-points) and 92 s (20 k-points) on 16 vCPUs.", "Our DFT code, G₀W₀@r²SCAN quasiparticle energies with their ground state, 3 runs (22 atoms, 2 k-points): from 36 s (804 bands, 100 eV screening cutoff) to 2.6 min (1,613 bands, 165 eV screening cutoff) on 4 vCPUs (Intel Xeon), summing to 4.5 min.", "Our DFT code, G₀W₀@r²SCAN quasiparticle energies with their ground state (22 atoms, 2 k-points, 3,082 bands, 260 eV screening cutoff): 74 s on 16 vCPUs (AMD EPYC).", "Our DFT code, r²SCAN single point with band energies, 3 runs (22 atoms, 36 k-points): from 17 s (bands at 3 k-points) to 50 s (bands at 10 k-points) on 4 vCPUs, summing to 1.8 min.", "Our DFT code, r²SCAN+SOC single point with band energies (22 atoms, 36 k-points, with a search for the band edges over many further k-points): 3.5 min on 16 vCPUs (Intel Xeon)."]}}